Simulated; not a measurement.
{"formula": "HfPd6Au5", "space_group": "Cmmm", "property": "orbital make-up of the electronic states", "method": {"name": "r²SCAN, with Löwdin's projections of the states", "program": "our DFT code", "known_error": "In our tests on 61 crystals, our DFT code and VASP agreed within 0.05 eV on a centre and 1 point on a share nine times in ten, but another choice of orbitals often changes a share by 10 to 60% of itself, and typically moves a centre by 0.1 eV, or by 0.3 for an early metal's d and 0.7 for a metal's p."}, "notes": ["Our DFT code projects the states on free atoms' orbitals, made orthogonal by Löwdin's method, and our own script averages over energy, so counts and shares are approximate.", "A shell's centre is the mean energy of the middle 80% of its filled states, over all its element's atoms, and its marks are the means around their 10% and 90% points. Its count includes its share of the bonds, so a formally empty shell has one too.", "Energies are from the Fermi level, and states are counted down to −12 eV, or −17 for Hf 5d. A shell may have gaps between its marks, so its centre is a mean and needn't be a level. Weight in a distant band can pull a mark far out, and the centre too.", "Densities of states are of both spins, and are converged to about 5%, except beside narrow peaks and in dips. Those at the Fermi level are averaged over about 0.1 eV, so beside a steep edge they take in its tail.", "These states are calculated without spin–orbit coupling, which would split Au 5d and Hf 5d."], "caution": "Some of these results are doubtful; see the notes after them.", "values": {"filled_shells": {"Hf 5d": {"electrons_per_atom": 2.7, "centre_eV": -3.48, "lower_mark_eV": -5.9, "upper_mark_eV": -1.0}, "Pd 4d": {"electrons_per_atom": 9.4, "centre_eV": -2.59, "lower_mark_eV": -5.1, "upper_mark_eV": -1.0}, "Au 5d": {"electrons_per_atom": 9.7, "centre_eV": -4.28, "lower_mark_eV": -5.9, "upper_mark_eV": -1.7}}, "states_at_the_fermi_level_per_eV_per_atom": 0.33, "mean_states_per_eV_per_atom_in_ranges_from_the_fermi_level": {"−1.5 to 0 eV": 1.03, "−0.3 to 0 eV": 0.29, "0 to 0.3 eV": 0.31, "0 to 1.5 eV": 0.33}, "shares_at_the_fermi_level_percent": {"Pd 4d": 34, "Au 5d": 14, "Hf 5d": 10, "the rest": 41}, "states_at_the_fermi_level_per_eV_per_atom_of_its_element": {"Hf 5d": 0.39, "Pd 4d": 0.23, "Au 5d": 0.11}}, "structure": {"cell": {"a": 4.115, "b": 12.292, "c": 7.724}, "sites": [["Hf", "2a", 0, 0, 0], ["Pd", "4l", 0, 0.5, 0.2419], ["Pd", "8n", 0, 0.1642, 0.2469], ["Au", "2d", 0, 0, 0.5], ["Au", "4i", 0, 0.3332, 0], ["Au", "4j", 0, 0.3349, 0.5]], "relaxed_in": "r²SCAN", "starting_structure": "a calculated one from the Alexandria database"}, "ground_state": {"method": "r²SCAN", "program": "our DFT code", "energy_above_hull_meV_per_atom": 0, "magnetic_order": "none"}, "notes_on_the_results": {"notes": ["Within 1.5 eV of the Fermi level the density of states, per eV and atom and averaged over about 0.1 eV, is highest (1.71) at the lower end of that range. Within 1.5 eV of the Fermi level it is lowest (0.22) at +0.45 eV.", "The rest of the states lies in shells that aren't named, such as most elements' outer s, or in no orbital, as between the atoms. At the Fermi level it is so large that the named shells are a poor description. Most metals' empty p shells aren't projected on, so their neighbours' counts and shares take in part of that weight."]}, "run_times": {"this_property": ["Our DFT code, r²SCAN single point with density of states (12 atoms, 405 k-points, 2,601-point k-mesh for the density of states): 67 s on 16 vCPUs (AMD EPYC)."]}}